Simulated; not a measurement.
{"formula": "Ca3(AsO4)2", "space_group": "R-3m", "property": "band gap under pressure", "method": {"name": "r²SCAN, from cells of slightly less and more volume with the shape and atoms relaxed, at 0 K", "program": "dft", "known_error": "In our tests of r²SCAN on nine mostly stiff crystals without moments, the gap's dE/d ln V was on average 1.0 eV from the measured one and its dE/dP 7 meV per GPa, though a soft crystal's error per GPa can be many times that."}, "notes": ["The remaining notes are on the crystal's structure and ground state.", "The gap in r²SCAN is typically 20 to 30% too narrow, by our tests."], "values": {"gap_slope_with_pressure_meV_per_GPa": 50.2, "gap_slope_with_log_volume_eV": -5.24, "least_direct_gap_slope_with_log_volume_eV": -5.21, "hydrostatic_bulk_modulus_GPa": 104}, "structure": {"cell": {"a": 5.479, "c": 18.813}, "sites": [["Ca", "3a", 0, 0, 0], ["Ca", "6c", 0, 0, 0.1986], ["As", "6c", 0, 0, 0.4044], ["O", "6c", 0, 0, 0.3158], ["O", "18h", 0.1649, 0.8351, 0.1003]], "relaxed_in": "r²SCAN", "starting_structure": "a guess, made by putting other elements into another crystal's structure, and relaxing or resizing it with learned potentials"}, "ground_state": {"method": "r²SCAN", "program": "dft", "energy_above_hull_meV_per_atom": 24, "band_gap_eV": 5.03, "magnetic_order": "none"}, "notes_on_the_results": {"notes": ["With 2% less and more volume (steps of 0.02 in ln V), and the shape and atoms relaxed, the pressure changes by +2.19 and −1.99 GPa, which is a bulk modulus of 104 GPa. Each 1% of volume changes a by 0.42% and c by 0.17%.", "The r²SCAN gap changes by +104 meV when squeezed and by −105 meV when stretched, so dE/d ln V is −5.24 eV and dE/dP is 50.2 meV per GPa.", "The least direct gap changes by +104 meV when squeezed and by −104 meV when stretched, so its dE/d ln V is −5.21 eV and its dE/dP is 49.9 meV per GPa.", "The remaining notes are on the crystal's structure and ground state.", "The crystal lies 24 meV per atom above another structure of this formula, one from the Materials Project in space group R3."]}, "run_times": {"this_property": ["r²SCAN relaxation in a fixed cell, 5 runs (13 atoms, 245 k-points): from 7 s (2 steps) to 10 s (5 steps) on 16 vCPUs (AMD EPYC), summing to 43 s.", "r²SCAN single point with band energies, 3 runs (13 atoms, bands at 20 k-points): from 9 s (4×4×4 k-mesh) to 10 s (108 k-points) on 4 vCPUs (AMD EPYC), summing to 29 s.", "Together these used 13 vCPU-minutes."]}}